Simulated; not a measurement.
{"formula": "YPSe2S2", "space_group": "P-1", "property": "dielectric response", "method": {"name": "r²SCAN perturbation theory for the field, and r²SCAN+rVV10 finite displacements for the vibrations, at 0 K", "program": "dft", "known_error": "In our tests against measurements, in r²SCAN, electronic permittivities of main-group and closed-shell compounds were typically 4% too high (65 crystals), and static ones under 20 were 4% off (85, mostly measured at room temperature)."}, "notes": ["The indices and the reflectance, at normal incidence, hold well below the gap and above the vibrations, and the polarisability is by Clausius and Mossotti's relation. A single permittivity is a mean over directions, and the single index and the reflectance follow from the mean electronic permittivity. The principal indices are listed lowest first, and the birefringence is their spread.", "Tensors have x along a and y in the plane of a and b, and a Born tensor is that of the atom at its site's listed position, with a row for each direction of the field. An element's sites are numbered in the structure's order.", "The listed frequencies are harmonic, at Γ and transverse, with each degenerate set given once. Stability away from Γ wasn't calculated.", "The remaining notes are on the crystal's structure and ground state.", "The gap in r²SCAN+rVV10 is typically 20 to 30% too narrow, by our tests."], "caution": "The crystal's structure or ground state is in some doubt; see the notes after the results.", "structure": {"cell": {"a": 6.529, "b": 6.708, "c": 7.061, "alpha": 87.33, "beta": 88.65, "gamma": 82.36}, "sites": [["Y", "2i", 0.2104, 0.2001, 0.0619], ["P", "2i", 0.3, 0.7634, 0.7973], ["Se", "2i", 0.1113, 0.5172, 0.7576], ["Se", "2i", 0.4324, 0.26, 0.3892], ["S", "2i", 0.0848, 0.0139, 0.7453], ["S", "2i", 0.3862, 0.7753, 0.0767]], "relaxed_in": "r²SCAN+rVV10", "starting_structure": "a calculated one from the Open Quantum Materials Database"}, "values": {"static_permittivity": 8.19, "electronic_permittivity": 5.45, "ionic_permittivity": 2.74, "refractive_index": 2.33, "principal_refractive_indices": [2.141, 2.372, 2.476], "birefringence": 0.334, "reflectance_below_the_gap": 0.16, "electronic_polarisability_Å3_per_formula_unit": 21.8, "static_permittivity_tensor": [[10.4, 0.04, -0.45], [0.04, 8.59, 0.51], [-0.45, 0.51, 5.53]], "electronic_permittivity_tensor": [[6.08, 0.05, -0.25], [0.05, 5.55, 0.27], [-0.25, 0.27, 4.71]], "born_charges_e": [{"site": "Y", "mean": 3.23, "tensor": [[4.18, 0.1, -0.18], [-0.07, 3.28, 0.14], [0.16, 0.34, 2.22]]}, {"site": "P", "mean": 2.39, "tensor": [[3.35, 0.15, -0.23], [0.25, 2.34, 0.37], [-0.52, 0.23, 1.47]]}, {"site": "Se1", "mean": -1.4, "tensor": [[-1.68, -0.3, 0.33], [-0.38, -1.85, 0.27], [0.24, 0.05, -0.66]]}, {"site": "Se2", "mean": -1.12, "tensor": [[-2.02, -0.17, 0.03], [-0.13, -0.39, -0.13], [0.11, -0.06, -0.96]]}, {"site": "S1", "mean": -1.58, "tensor": [[-1.83, 0.1, 0.16], [0.3, -2.05, -0.25], [0.08, -0.19, -0.86]]}, {"site": "S2", "mean": -1.51, "tensor": [[-2.01, 0.11, -0.11], [0.03, -1.33, -0.4], [-0.07, -0.37, -1.21]]}], "infrared_active_frequencies_cm-1": [59, 104, 140, 145, 154, 159, 170, 191, 228, 253, 270, 327, 446, 514, 531], "permittivity_that_each_adds": [0.1, 0.05, 0.07, 0.2, 0.8, 0.24, 0.12, 0.16, 0.17, 0.28, 0.09, 0.02, 0.22, 0.14, 0.07], "other_optical_frequencies_cm-1": [75, 77, 82, 104, 108, 112, 138, 158, 163, 192, 217, 225, 248, 267, 322, 457, 515, 532], "highest_polar_longitudinal_frequency_cm-1": 545}, "ground_state": {"method": "r²SCAN+rVV10", "program": "dft", "energy_above_hull_meV_per_atom": 13, "magnetic_order": "none"}, "notes_on_the_results": {"notes": ["Light that passes straight through the layers has indices of 2.351 and 2.465, which differ by 0.115.", "For a field straight across the layers the static permittivity is 5.53. Of the 2.74 that the ions add to the mean permittivity, 0.80 comes from the vibration at 154 cm⁻¹ (kinetic energy 65% Y and 25% Se), 0.28 from that at 253 cm⁻¹ (70% S and 18% Se) and 0.24 from that at 159 cm⁻¹ (50% Se, 22% S and 22% Y). The lowest vibration that adds 0.1 or more is at 59 cm⁻¹ (79% Se and 13% Y), and adds 0.10. The polar vibrations' mean frequency, weighted by what each adds and taken over inverse squares, is 158 cm⁻¹.", "The lowest optical vibration's kinetic energy is 79% Se and 13% Y, and the highest one's 63% P and 35% S.", "The structure's symmetry forbids piezoelectricity.", "The remaining notes are on the crystal's structure and ground state.", "Another structure of this formula, one from OQMD in space group P-1 too but with its atoms arranged differently, lies 8 meV per atom below the crystal."]}, "run_times": {"this_property": ["r²SCAN+rVV10 finite-difference Γ-point phonons with their ground state (12 atoms, 48 k-points): 4.3 min on 16 vCPUs (Intel Xeon).", "r²SCAN DFPT permittivity and Born charges with their ground state (12 atoms, 48 k-points, further k-points of its own for the field's response): 72 s on 16 vCPUs (Intel Xeon).", "Together these used 89 vCPU-minutes."]}}